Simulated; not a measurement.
{"series": "Capture at the levels of Cr_Ti in tetragonal SrTiO₃", "what_changes": "the charge", "about": "These values are gathered from the members' own records, and the series may have further members that aren't given here. A pair of members is compared in the methods that have both. The methods disagree on it if two put it in opposite orders, each by more than any stated margin, and it's otherwise too close to tell if one is within that margin. Signs are counted likewise. A percentage is null where the mean size is within the margin. Agreement between methods doesn't show that they're right.", "quantities": [{"quantity": "the level above the valence band, in eV", "methods_and_checks": ["DFT, in supercells of 120 to 224 sites, with the screened hybrid HSE06, r²SCAN with 1/ε∞ of exact exchange (DD-r²SCAN), the middle-range hybrid HISS and plain r²SCAN. Each has its own band edges and its own curves, along the line between the two charges' minima. A small v is a vacancy. HSE06's levels passed their lab check, missing 55 measured ones, mostly in Si, Ge and GaN, by 0.13 eV on average (10% of the gap), while HISS's and r²SCAN's failed it. HSE06's differences within a host missed by 0.14 eV, nearly their own mean size, its only three in oxides were about 0.4 eV too shallow, and no gate oxide or silicon nitride was checked."], "members": [{"member": "(+2/+1)", "note": "Its own record has further notes.", "HSE06": 0.58, "DD-r²SCAN": 0.67, "HISS": 0.5, "r²SCAN": 0.45}, {"member": "(+1/0)", "note": "Its own record has further notes.", "HSE06": 0.91, "DD-r²SCAN": 0.98, "HISS": 0.88, "r²SCAN": 0.7}, {"member": "(0/-1)", "note": "Its own record has further notes.", "HSE06": 1.29, "DD-r²SCAN": 1.36, "HISS": 1.38, "r²SCAN": 0.97}], "agreement": {"margin": 0.03, "all methods": {"on_each_member's_sign": {"agree": 3, "disagree": 0}, "on_each_pair's_order": {"agree": 3, "disagree": 0}}, "DD-r²SCAN against HSE06": {"on_each_member's_sign": {"agree": 3, "disagree": 0}, "on_each_pair's_order": {"agree": 3, "disagree": 0}, "mean_difference": 0.0767, "mean_absolute_difference_as_percent_of_the_mean_size": 8.3, "mean_absolute_difference_in_changes_between_members_as_percent_of_their_mean_size": 2.8}, "HISS against HSE06": {"on_each_member's_sign": {"agree": 3, "disagree": 0}, "on_each_pair's_order": {"agree": 3, "disagree": 0}, "mean_difference": -0.00667, "mean_absolute_difference_as_percent_of_the_mean_size": 7.2, "mean_absolute_difference_in_changes_between_members_as_percent_of_their_mean_size": 23.9}, "r²SCAN against HSE06": {"on_each_member's_sign": {"agree": 3, "disagree": 0}, "on_each_pair's_order": {"agree": 3, "disagree": 0}, "mean_difference": -0.22, "mean_absolute_difference_as_percent_of_the_mean_size": 23.7, "mean_absolute_difference_in_changes_between_members_as_percent_of_their_mean_size": 26.8}}}, {"quantity": "the mean of the two charges' relaxation energies, in eV", "methods_and_checks": ["DFT, in supercells of 120 to 224 sites, with the screened hybrid HSE06, r²SCAN with 1/ε∞ of exact exchange (DD-r²SCAN), the middle-range hybrid HISS and plain r²SCAN. Each has its own band edges and its own curves, along the line between the two charges' minima. A small v is a vacancy. These missed their lab check: 20 in HSE06, mostly in GaN, were too large by 0.17 eV on average (53% of their mean), as an offset and not a factor, though changes within a host were good to 28%."], "members": [{"member": "(+2/+1)", "note": "Its own record has further notes.", "HSE06": 0.98, "DD-r²SCAN": 0.97, "HISS": 1.08, "r²SCAN": 0.81}, {"member": "(+1/0)", "note": "Its own record has further notes.", "HSE06": 1.16, "DD-r²SCAN": 1.15, "HISS": 1.3, "r²SCAN": 0.93}, {"member": "(0/-1)", "note": "Its own record has further notes.", "HSE06": 1.12, "DD-r²SCAN": 1.12, "HISS": 1.25, "r²SCAN": 0.88}], "agreement": {"margin": 0.03, "all methods": {"on_each_member's_sign": {"agree": 3, "disagree": 0}, "on_each_pair's_order": {"disagree": 0}}, "DD-r²SCAN against HSE06": {"on_each_member's_sign": {"agree": 3, "disagree": 0}, "on_each_pair's_order": {"disagree": 0}, "mean_difference": -0.00667, "mean_absolute_difference_as_percent_of_the_mean_size": 0.6, "mean_absolute_difference_in_changes_between_members_as_percent_of_their_mean_size": 5.6}, "HISS against HSE06": {"on_each_member's_sign": {"agree": 3, "disagree": 0}, "on_each_pair's_order": {"agree": 3, "disagree": 0}, "mean_difference": 0.123, "mean_absolute_difference_as_percent_of_the_mean_size": 11.3, "mean_absolute_difference_in_changes_between_members_as_percent_of_their_mean_size": 22.2}, "r²SCAN against HSE06": {"on_each_member's_sign": {"agree": 3, "disagree": 0}, "on_each_pair's_order": {"agree": 3, "disagree": 0}, "mean_difference": -0.213, "mean_absolute_difference_as_percent_of_the_mean_size": 19.6, "mean_absolute_difference_in_changes_between_members_as_percent_of_their_mean_size": 38.9}}}, {"quantity": "the classical barrier to capturing an electron, in eV, where the level is in the gap and the curves give one under 2.5", "methods_and_checks": ["DFT, in supercells of 120 to 224 sites, with the screened hybrid HSE06, r²SCAN with 1/ε∞ of exact exchange (DD-r²SCAN), the middle-range hybrid HISS and plain r²SCAN. Each has its own band edges and its own curves, along the line between the two charges' minima. A small v is a vacancy. These missed their lab check: half of 16 in HSE06 were 0.12 to 2.3 eV where the measured activation energy is under 0.09, so a high one doesn't show that the real capture is slow."], "members": [{"member": "(+2/+1)", "note": "Its own record has further notes. r²SCAN's rests on an extended curve."}, {"member": "(+1/0)", "note": "Its own record has further notes."}, {"member": "(0/-1)", "note": "Its own record has further notes.", "r²SCAN": 0.05}]}, {"quantity": "the classical barrier to capturing a hole, in eV, where the level is in the gap and the curves give one under 2.5", "methods_and_checks": ["DFT, in supercells of 120 to 224 sites, with the screened hybrid HSE06, r²SCAN with 1/ε∞ of exact exchange (DD-r²SCAN), the middle-range hybrid HISS and plain r²SCAN. Each has its own band edges and its own curves, along the line between the two charges' minima. A small v is a vacancy. These missed their lab check: half of 16 in HSE06 were 0.12 to 2.3 eV where the measured activation energy is under 0.09, so a high one doesn't show that the real capture is slow."], "members": [{"member": "(+2/+1)", "note": "Its own record has further notes.", "HSE06": 0.04, "DD-r²SCAN": 0.02, "HISS": 0.08, "r²SCAN": 0.04}, {"member": "(+1/0)", "note": "Its own record has further notes. HSE06's, DD-r²SCAN's, HISS's and r²SCAN's rest on an extended curve.", "HSE06": 0.01, "DD-r²SCAN": 0.0, "HISS": 0.03, "r²SCAN": 0.01}, {"member": "(0/-1)", "note": "Its own record has further notes. HSE06's, DD-r²SCAN's, HISS's and r²SCAN's rest on an extended curve.", "HSE06": 0.01, "DD-r²SCAN": 0.02, "HISS": 0.01, "r²SCAN": 0.0}], "agreement": {"margin": 0.03, "all methods": {"on_each_member's_sign": {"agree": 0, "disagree": 0, "too_close_to_tell": 3}, "on_each_pair's_order": {"agree": 0, "disagree": 0, "too_close_to_tell": 3}}, "DD-r²SCAN against HSE06": {"on_each_member's_sign": {"agree": 0, "disagree": 0, "too_close_to_tell": 3}, "on_each_pair's_order": {"agree": 0, "disagree": 0, "too_close_to_tell": 3}, "mean_difference": -0.00667, "mean_absolute_difference_as_percent_of_the_mean_size": null, "mean_absolute_difference_in_changes_between_members_as_percent_of_their_mean_size": null}, "HISS against HSE06": {"on_each_member's_sign": {"disagree": 0}, "on_each_pair's_order": {"agree": 0, "disagree": 0, "too_close_to_tell": 3}, "mean_difference": 0.02, "mean_absolute_difference_as_percent_of_the_mean_size": null, "mean_absolute_difference_in_changes_between_members_as_percent_of_their_mean_size": null}, "r²SCAN against HSE06": {"on_each_member's_sign": {"disagree": 0}, "on_each_pair's_order": {"agree": 0, "disagree": 0, "too_close_to_tell": 3}, "mean_difference": -0.00333, "mean_absolute_difference_as_percent_of_the_mean_size": null, "mean_absolute_difference_in_changes_between_members_as_percent_of_their_mean_size": null}}}]}